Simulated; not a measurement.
{"material": "amorphous Ge₁₉S₅₉Te₂₂", "family": "infrared chalcogenide glasses", "design": {"base": "S", "second": "Ge", "second_percent": 19, "third": "Te", "third_percent": 22, "fourth": null, "fourth_percent": 0}, "nominal_atomic_percent": {"Ge": 19.0, "S": 59.0, "Te": 22.0}, "method": "One cell of this glass, which learned potentials quenched from the melt and DFT then relaxed. One cell's values scatter about the glass's. The melts were cooled under a load, which was chosen to bring six trial glasses near their measured densities. So fast a quench leaves more disorder than a real glass has, and the composition may really crystallise or unmix. VASP then calculated the cells in r²SCAN+rVV10 at one k-point, without spin. A cell counts as relaxed if no force is over 0.15 eV/Å. A learned potential proposes how the ions follow a strain or a field, and directions in which it slides are pinned. That can leave one cell's modulus a fifth too high. The moduli are Voigt's averages, an upper bound. Neighbours are counted within 0.4 Å of the sum of their covalent radii but not across four-membered rings, and their means are over the atoms. The mean bond length averages each kind of bond's median. The formation energy is from the elements' crystals and molecules, whose runs had their own cutoff and k-meshes, with no correction. The electrons' responses are plain r²SCAN's. The spectrum is of independent electrons on a finer mesh, with the empty bands raised by HSE06's shift. Tauc's line is fitted where α is 100,000 to 400,000 per cm. The index is at 1550 nm, from that spectrum alone. The index leaves out the defects' absorption, below the Tauc gap or under 0.25 eV in r²SCAN. A nearly gapless cell's index can be a fifth from the others'.", "check_against_measurements": {"summary": "Against measurements on chalcogenide films and glasses, this method's mean error, and its root-mean-square error in a change, were: density 3% low and 4% (32 cases, and 1 with no value); Young's modulus 14% low and 20% (32 cases); index 7% high and 11% (18 cases); dielectric constant κ 4% high and 24% (8 cases, and 2 with no value); Tauc gap 22% low and 29% (27 cases). Over amorphous materials of all sorts, they were 1% high and 2% for 50 bond lengths, and 1% high and 13% for 53 coordination numbers. Between like materials the Tauc gap did no better than predicting no change. There were too few cases to judge dielectric constant κ. No formation energy or thermal conductivity was compared.", "properties": {"density": {"bar": "met", "least_change_taken_as_resolved": "10%"}, "Young's modulus": {"bar": "missed, with an error in a change of 20%, against a bar of 13% and 44% for predicting no change", "least_change_taken_as_resolved": "22%"}, "refractive index": {"bar": "missed, with an error in a change of 11%, against a bar of 3.5% and 22% for predicting no change", "least_change_taken_as_resolved": "13%"}, "mean bond length": {"bar": "missed, with an error in a change of 2.7% among films, against a bar of 2% and 22% for predicting no change", "least_change_taken_as_resolved": "4%"}, "mean coordination number": {"bar": "missed, with an error in a change of 13% (15% among films), against a bar of 10% and 69% for predicting no change", "least_change_taken_as_resolved": "17%"}}, "failed": {"Tauc gap, between like materials": "an error in a change of 29%, against a bar of 9% and 24% for predicting no change"}}, "atoms_in_the_cell": {"Ge": 19, "S": 59, "Te": 22}, "density_g_per_cm3": 3.49, "youngs_modulus_gpa": 17.93, "mean_coordination": 2.4, "mean_bond_length_angstrom": 2.313, "formation_energy_ev_per_atom": -0.112, "bulk_modulus_gpa": 13.28, "shear_modulus_gpa": 7.031, "failures": [], "structure_from_the_learned_potential": {"cubic_cell_side_angstrom": 14.176, "positions_angstrom": {"Ge": [[6.265, 8.082, 3.544], [2.604, 11.099, 6.51], [12.894, 3.459, 1.84], [6.193, 4.376, 9.846], [0.18, 12.742, 6.919], [10.031, 3.29, 0.049], [3.749, 5.539, 3.446], [4.023, 2.431, 9.831], [5.566, 3.216, 1.753], [1.412, 4.434, 10.93], [7.996, 5.574, 1.648], [8.404, 5.901, 5.149], [1.654, 7.626, 5.296], [13.225, 3.901, 12.692], [14.17, 3.039, 4.976], [4.74, 10.472, 13.646], [1.798, 10.954, 12.319], [13.569, 12.576, 12.774], [2.114, 2.857, 2.229]], "S": [[13.868, 10.539, 11.855], [3.618, 0.25, 9.938], [2.523, 6.373, 11.276], [4.604, 11.888, 7.091], [0.385, 0.549, 7.911], [1.622, 12.606, 5.164], [1.564, 13.026, 13.179], [8.093, 2.193, 13.817], [13.391, 4.847, 10.69], [9.366, 0.38, 10.267], [1.176, 3.109, 12.716], [13.044, 1.104, 4.987], [6.511, 7.024, 5.48], [6.832, 0.383, 6.361], [12.362, 12.656, 0.497], [8.406, 4.377, 6.774], [8.38, 4.184, 10.339], [7.684, 0.823, 4.565], [11.386, 2.6, 8.011], [5.563, 2.892, 8.29], [9.655, 5.495, 0.17], [2.737, 9.491, 13.699], [13.953, 7.786, 6.472], [3.189, 10.918, 10.575], [2.178, 3.44, 9.122], [12.766, 7.285, 12.449], [12.501, 13.876, 11.374], [2.057, 2.354, 4.408], [0.782, 10.681, 2.072], [7.405, 13.069, 12.692], [4.784, 11.64, 11.666], [11.287, 2.787, 12.447], [10.965, 2.345, 1.846], [5.777, 6.445, 9.194], [2.247, 5.05, 1.86], [6.073, 5.044, 0.587], [4.337, 7.508, 2.591], [1.042, 11.014, 8.073], [0.625, 7.809, 3.293], [10.808, 11.105, 9.26], [3.272, 9.109, 5.749], [6.343, 9.023, 13.837], [12.357, 12.124, 6.113], [0.215, 4.091, 6.887], [13.17, 4.573, 3.718], [14.021, 9.664, 3.66], [0.264, 1.911, 1.393], [13.066, 5.117, 0.378], [2.806, 5.731, 5.472], [8.613, 4.44, 3.472], [8.923, 13.201, 1.565], [4.938, 12.134, 0.963], [3.83, 1.911, 1.158], [10.254, 7.181, 5.448], [5.036, 3.472, 11.549], [8.061, 7.719, 2.234], [6.25, 10.282, 3.936], [7.313, 1.78, 1.489], [5.218, 3.9, 3.857]], "Te": [[9.239, 9.325, 8.67], [8.616, 10.82, 1.183], [9.202, 5.731, 8.703], [10.737, 12.98, 7.712], [7.046, 13.828, 10.478], [10.846, 1.708, 5.82], [9.641, 9.518, 5.179], [11.861, 8.512, 0.142], [4.16, 10.983, 2.933], [9.88, 9.565, 12.707], [0.188, 7.65, 8.856], [6.98, 10.089, 10.228], [9.416, 13.332, 3.94], [4.489, 14.078, 6.002], [13.967, 12.822, 2.297], [2.999, 7.039, 9.023], [6.156, 7.794, 11.567], [1.187, 0.077, 10.127], [10.105, 13.39, 12.273], [11.082, 7.88, 10.686], [12.11, 4.797, 7.37], [10.87, 10.299, 2.823]]}}, "structure_relaxed_by_dft": {"cubic_cell_side_angstrom": 14.248, "positions_angstrom": {"Ge": [[6.244, 8.048, 3.531], [2.635, 11.249, 6.469], [12.857, 3.406, 1.762], [6.145, 4.32, 9.871], [0.167, 12.901, 6.86], [9.96, 3.282, 14.201], [3.666, 5.561, 3.508], [3.954, 2.406, 9.775], [5.486, 3.219, 1.721], [1.379, 4.374, 11.063], [7.93, 5.571, 1.582], [8.402, 5.828, 5.07], [1.625, 7.65, 5.539], [13.181, 3.864, 12.702], [14.14, 2.977, 4.906], [4.879, 10.767, 13.69], [1.923, 11.21, 12.299], [13.754, 12.792, 12.866], [2.024, 2.877, 2.218]], "S": [[14.048, 10.782, 11.864], [3.523, 0.231, 9.733], [2.545, 6.216, 11.592], [4.683, 11.996, 6.941], [0.247, 0.629, 7.887], [1.65, 12.76, 5.12], [1.681, 13.299, 13.128], [7.999, 2.168, 13.824], [13.445, 4.886, 10.759], [9.492, 0.228, 10.531], [1.02, 2.959, 12.765], [13.03, 1.042, 4.98], [6.533, 6.967, 5.461], [6.804, 0.547, 6.346], [12.639, 12.676, 0.565], [8.432, 4.269, 6.676], [8.374, 4.127, 10.23], [7.749, 0.958, 4.594], [11.481, 2.645, 8.085], [5.495, 2.911, 8.245], [9.59, 5.491, 0.1], [2.856, 9.792, 13.745], [14.081, 7.701, 6.877], [3.43, 11.275, 10.633], [2.114, 3.501, 9.176], [13.18, 7.486, 12.648], [12.62, 14.148, 11.569], [1.989, 2.332, 4.385], [0.857, 10.534, 2.25], [7.816, 12.561, 12.694], [4.711, 12.241, 11.925], [11.164, 2.915, 12.35], [10.937, 2.266, 1.689], [5.66, 6.38, 9.332], [2.127, 5.09, 1.931], [6.001, 5.038, 0.535], [4.294, 7.509, 2.589], [1.142, 11.29, 8.096], [0.407, 7.73, 3.626], [10.96, 11.135, 9.446], [3.236, 9.202, 5.793], [6.484, 9.29, 13.749], [12.414, 12.137, 6.144], [0.192, 4.059, 6.792], [13.114, 4.502, 3.656], [14.017, 9.652, 3.84], [0.181, 1.849, 1.41], [13.027, 5.085, 0.323], [2.872, 5.779, 5.596], [8.533, 4.373, 3.372], [9.255, 13.405, 1.694], [5.107, 12.284, 1.091], [3.73, 1.955, 1.101], [10.285, 7.079, 5.354], [5.028, 3.292, 11.549], [8.006, 7.716, 2.172], [6.282, 10.235, 3.998], [7.206, 1.715, 1.4], [5.13, 3.885, 3.844]], "Te": [[9.437, 9.299, 8.859], [8.727, 11.072, 1.257], [9.155, 5.652, 8.566], [10.879, 12.943, 7.833], [7.181, 13.702, 10.731], [10.876, 1.754, 5.926], [9.753, 9.416, 5.234], [12.127, 8.612, 0.258], [4.266, 10.993, 2.934], [10.286, 9.748, 12.771], [0.235, 8.174, 9.221], [6.834, 9.839, 9.725], [9.539, 13.582, 4.079], [4.514, 14.21, 5.894], [0.086, 12.767, 2.287], [2.873, 7.115, 9.394], [6.204, 7.942, 11.569], [1.118, 0.106, 10.062], [10.286, 13.338, 12.504], [11.387, 7.83, 10.99], [12.251, 4.839, 7.431], [10.89, 10.243, 2.833]]}}, "run_times": ["melt and quench on a learned NEP in LAMMPS, and an anneal on PET-MAD-S 1.6, 6 runs (100 atoms): 1,039 to 1,087 s each on 4 vCPUs (AMD EPYC).", "r²SCAN+rVV10 relaxation in VASP, 6 runs (100 atoms): 449 to 2,054 s each on 16 vCPUs (AMD EPYC).", "r²SCAN response to a field in VASP, 3 runs (100 atoms): 2,419 to 14,210 s each on 16 vCPUs (AMD EPYC).", "r²SCAN+rVV10 force constants in VASP, 3 runs (100 atoms): 641 to 813 s each on 16 vCPUs (AMD EPYC, Intel Xeon).", "r²SCAN+rVV10 elastic constants in VASP, 5 runs (100 atoms): 956 to 1,256 s each on 16 vCPUs (AMD EPYC, Intel Xeon).", "HSE06 levels in VASP, 4 runs (100 atoms): 175 to 265 s each on 16 vCPUs (AMD EPYC, Intel Xeon).", "r²SCAN optical spectrum in VASP, 4 runs (100 atoms): 658 to 780 s each on 16 vCPUs (AMD EPYC).", "r²SCAN response to a field in VASP, with no result: 4,013 s on 16 vCPUs (Intel Xeon).", "r²SCAN+rVV10 elastic constants in VASP, with no result: 1,436 s on 16 vCPUs (Intel Xeon)."]}